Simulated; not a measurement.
{"formula": "CsLaSiO4", "space_group": "P2_1/m", "property": "effective masses", "method": {"name": "r²SCAN without spin–orbit coupling or phonons, as the bare bands' conductivity masses, averaged over each edge's carriers at 300 K", "program": "The DFT code and BoltzTraP2 26.3.1", "known_error": "We have no test on bands as narrow as its holes', whose masses depend strongly on the functional, and whose real carriers often hop as small polarons, while in our tests the electrons' masses of 12 semiconductors were 8% off HSE06's."}, "notes": ["A carrier's mass is the harmonic mean over directions.", "The distance to the next band is the least at one k-point, among the states within 0.1 eV of the edge.", "Coordinates of k are in the reciprocal axes of the conventional cell.", "The remaining notes are on the crystal's structure and ground state.", "The gap in r²SCAN is typically 20 to 30% too narrow, by our tests."], "values": {"electron_mass_mₑ": 0.74, "electron_masses_by_direction_mₑ": {"along b": 0.62, "at 5° from a": 0.74, "at 5° from the normal to the ab plane": 0.92}, "electron_density_of_states_mass_mₑ": 0.69, "effective_density_of_conduction_states_at_300_K_per_cm3": 1.4e+19, "conduction_bottom_at": "Γ", "distance_to_the_next_conduction_band_eV": 0.21, "hole_mass_mₑ": 7.9, "hole_masses_by_direction_mₑ": {"along b": 3.4, "at 15° from [101]": 17, "at 3° from [10−1]": 40}, "hole_density_of_states_mass_mₑ": 18, "effective_density_of_valence_states_at_300_K_per_cm3": 1.8e+21, "valence_top_at": "near k = (0.21, 0.37, −0.21)", "distance_to_the_next_valence_band_eV": 0.0}, "structure": {"cell": {"a": 5.922, "b": 5.742, "c": 8.037, "beta": 106.81}, "sites": [["Cs", "2e", 0.2121, 0.25, 0.4328], ["La", "2e", 0.2651, 0.25, 0.9498], ["Si", "2e", 0.7289, 0.25, 0.8425], ["O", "2e", 0.8965, 0.25, 0.7146], ["O", "2e", 0.9054, 0.25, 0.0424], ["O", "4f", 0.4481, 0.5253, 0.1779]], "relaxed_in": "r²SCAN", "starting_structure": "a calculated one from the Alexandria database"}, "ground_state": {"method": "r²SCAN", "program": "dft", "energy_above_hull_meV_per_atom": 26, "magnetic_order": "none"}, "run_times": {"this_property": ["r²SCAN single point with band energies, 6 runs (14 atoms, 36 k-points): from 7 s (bands at 68 k-points) to 26 s (bands at 302 k-points) on 16 vCPUs, summing to 90 s.", "r²SCAN single point with band energies (14 atoms, 36 k-points, bands at 1 k-point): 13 s on 4 vCPUs (Intel Xeon).", "BoltzTraP2, band interpolation and Boltzmann transport (14 atoms, 11 bands, 645 irreducible k-points): 28 s on 4 vCPUs (Intel Xeon).", "Together these used 27 vCPU-minutes."]}}